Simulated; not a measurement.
{"formula": "Pd2InBi", "space_group": "P4/mmm", "property": "plasma frequency and Fermi velocity", "method": {"name": "r²SCAN", "program": "The DFT code and BoltzTraP2 26.3.1", "known_error": "In our tests on 28 metals, its plasma frequencies missed the measured ones by 13% in the median and were mostly too high, most of all in the magnets Fe and FeSn, at 1.7 and 2.6 times the measured."}, "notes": ["BoltzTraP2 interpolated the bands from 252 irreducible k-points. The sums over the Fermi surface are at 300 K, without spin–orbit coupling. The plasma frequency is Drude's, unscreened. All electrons are taken to have one mean free path λ, which isn't calculated. Correlations that make electrons heavier are left out."], "values": {"plasma_frequency_eV": 6.24, "rms_fermi_velocity_1e5_m_per_s": 8.61, "resistivity_times_mean_free_path_1e-16_ohm_m2": 11.5, "lowest_plasma_frequency_eV": 5.68, "highest_plasma_frequency_eV": 6.5, "resistivity_times_mean_free_path_along_best_axis_1e-16_ohm_m2": 11.1, "resistivity_times_mean_free_path_along_worst_axis_1e-16_ohm_m2": 12.5}, "structure": {"cell": {"a": 3.347, "c": 6.972}, "sites": [["Pd", "2g", 0, 0, 0.2137], ["In", "1c", 0.5, 0.5, 0], ["Bi", "1d", 0.5, 0.5, 0.5]], "relaxed_in": "r²SCAN", "starting_structure": "a calculated one from the Alexandria database"}, "ground_state": {"method": "r²SCAN", "program": "dft", "energy_above_hull_meV_per_atom": 91, "magnetic_order": "none"}, "notes_on_the_results": {"notes": ["The plasma frequency is 6.50 eV in the ab plane and 5.68 along c, with a root mean square of 6.24. On their own k-mesh, these sums have 0.39 states per eV and atom at the Fermi level.", "The resistivity times λ is 11.1 × 10⁻¹⁶ Ω m² in the ab plane and 12.5 along c, with a harmonic mean of 11.5."]}, "run_times": {"this_property": ["r²SCAN single point with band energies, 3 runs (4 atoms, 576 k-points): from 11 s (bands at 105 k-points) to 38 s (bands at 320 k-points) on 4 vCPUs (Intel Xeon), summing to 77 s.", "BoltzTraP2, band interpolation and Boltzmann transport, 2 runs (4 atoms, 2 bands): 6 s (105 irreducible k-points) and 7 s (252 irreducible k-points) on 4 vCPUs (Intel Xeon).", "Together these used 6.0 vCPU-minutes."]}}